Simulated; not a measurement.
{"formula": "NaCu4(AsO4)3", "space_group": "C2/c", "property": "effective masses", "method": {"name": "r²SCAN without spin–orbit coupling or phonons, as the bare bands' conductivity masses, averaged over each edge's carriers at 300 K", "program": "The DFT code and BoltzTraP2 26.3.1"}, "notes": ["A carrier's mass is the harmonic mean over directions.", "The distance to the next band is the least at one k-point, among the states within 0.1 eV of the edge.", "The moments are held in their order, which a real crystal may have lost at 300 K. Another order, even of nearly the same energy, can halve or double a heavy mass.", "Values are capped at 50 mₑ. A heavier mass is only rough, and the interpolation's noise can make it far too light.", "The remaining notes are on the crystal's structure and ground state.", "r²SCAN can choose the wrong magnetic order, or give one to a crystal that really has none."], "caution": "Some of these results are doubtful; see the notes after them.", "values": {"electron_mass_mₑ": 13, "electron_masses_by_direction_mₑ": {"at 9° from the normal to the bc plane": 4.7, "along b": "over 50", "at 9° from c": "over 50"}, "electron_density_of_states_mass_mₑ": 10, "effective_density_of_conduction_states_at_300_K_per_cm3": 8.1e+20, "distance_to_the_next_conduction_band_of_its_spin_eV": 0.0, "hole_mass_mₑ": 5.2, "hole_masses_by_direction_mₑ": {"along c": 2.1, "normal to the bc plane": 14, "along b": "over 50"}, "hole_density_of_states_mass_mₑ": 4.9, "effective_density_of_valence_states_at_300_K_per_cm3": 2.7e+20, "distance_to_the_next_valence_band_of_its_spin_eV": 0.0}, "structure": {"cell": {"a": 12.055, "b": 12.374, "c": 7.382, "beta": 118.58}, "sites": [["Na", "4e", 0, 0.0065, 0.25], ["Cu", "4e", 0, 0.4944, 0.25], ["Cu", "4e", 0, 0.7342, 0.25], ["Cu", "8f", 0.2201, 0.1563, 0.6405], ["As", "4e", 0, 0.2745, 0.25], ["As", "8f", 0.2264, 0.1183, 0.1189], ["O", "8f", 0.0434, 0.199, 0.4618], ["O", "8f", 0.1035, 0.3761, 0.2594], ["O", "8f", 0.1181, 0.3892, 0.8284], ["O", "8f", 0.1422, 0.1664, 0.8754], ["O", "8f", 0.1661, 0.0046, 0.6173], ["O", "8f", 0.2231, 0.1938, 0.3063]], "relaxed_in": "r²SCAN", "starting_structure": "a measured one from the Crystallography Open Database"}, "ground_state": {"method": "r²SCAN", "program": "dft", "energy_above_hull_meV_per_atom": 0, "magnetic_order": "antiferromagnetic"}, "notes_on_the_results": {"notes": ["Electrons: 4.69 mₑ at 9° from the normal to the bc plane, 64 along b and over 1400 at 9° from c, with a harmonic mean of 13.1. Their density-of-states mass, with all bands and valleys, is 10.1 mₑ. At the edge's own wavevector, the next band of its spin lies 0.18 eV higher. Among the states within 0.1 eV of the edge, that vertical distance falls to zero.", "Holes: 2.06 mₑ along c, 14.2 normal to the bc plane and 52 along b, with a harmonic mean of 5.22. Their density-of-states mass, with all bands and valleys, is 4.90 mₑ. At the edge's own wavevector, the next band of its spin lies 0.08 eV lower. Among the states within 0.1 eV of the edge, that vertical distance falls to zero.", "The gap of these bands, 1.20 eV, is well under HSE06's, 3.85, but HSE06 can overstate the gaps of such compounds, so either may be the nearer.", "The magnetic cell is twice as large as the crystal's primitive cell. That folds the bands, so the next band can be the same one, brought from another wavevector.", "The remaining notes are on the crystal's structure and ground state.", "Without a U, the gap in r²SCAN of a compound with moments on an open d shell can be several times too narrow."], "on_the_method": {"known_error": "We have no test on magnets or on bands as narrow as its electrons' and holes', whose masses depend strongly on the functional, and whose real carriers often hop as small polarons."}}, "run_times": {"this_property": ["r²SCAN single point with band energies, 12 runs (80 atoms, 40 k-points, spin-polarised): from 79 s (bands at 24 k-points) to 6.4 min (bands at 104 k-points) on 16 vCPUs, summing to 55 min.", "BoltzTraP2, band interpolation and Boltzmann transport (80 atoms, 32 bands, 401 irreducible k-points): 15 s on 4 vCPUs (Intel Xeon).", "Together these used 15 vCPU-hours."]}}